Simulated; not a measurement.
{"formula": "Rb5HfS4", "space_group": "Pmmn", "property": "relaxed structure and formation energy", "method": {"name": "r²SCAN+rVV10", "program": "dft"}, "notes": ["The values with spin–orbit coupling rest on a further run, with no atom moved and the spins started along c. All the others leave it out.", "In our tests the cohesive energies of 22 transition metals missed by 0.4 eV per atom on average, and a compound carries its elements' errors in proportion.", "A label such as Rb1 counts that element's sites, in the structure's order.", "The formation energy is relative to bcc Rb, hcp Hf and orthorhombic S₈.", "Our list of phases has no other structure of this formula, so none was compared.", "Its gap is called direct or indirect in the zone of the magnetic cell, which is twice as large as the crystal's primitive cell and folds its bands.", "r²SCAN+rVV10 can choose the wrong magnetic order, or give one to a crystal that really has none."], "structure": {"origin_choice": 2, "cell": {"a": 9.833, "b": 10.402, "c": 7.559}, "sites": [["Rb", "2a", 0.25, 0.25, 0.1698], ["Rb", "8g", 0.0084, 0.0661, 0.7303], ["Hf", "2b", 0.25, 0.75, 0.8181], ["S", "4e", 0.25, 0.558, 0.9938], ["S", "4f", 0.5506, 0.25, 0.3639]], "relaxed_in": "r²SCAN+rVV10", "before_relaxation": {"source": "a calculated one from the Alexandria database", "space_group": "Pmmn", "origin_choice": 2, "cell": {"a": 9.846, "b": 10.661, "c": 7.778}, "sites": [["Rb", "2a", 0.25, 0.25, 0.1637], ["Rb", "8g", 0.0048, 0.0635, 0.7335], ["Hf", "2b", 0.25, 0.75, 0.8093], ["S", "4e", 0.25, 0.562, 0.9827], ["S", "4f", 0.549, 0.25, 0.3684]]}}, "values": {"formation_energy_eV_per_atom": -1.38, "energy_above_hull_meV_per_atom": 74, "cohesive_energy_eV_per_atom": 3.7, "band_gap_eV": 0.41, "gap_is_direct": false, "least_direct_gap_eV": 0.55, "density_g_per_cm3": 3.15, "volume_Å3_per_atom": 38.66, "magnetic_order": "antiferromagnetic", "kind_of_order_is_decided_in_this_method": true, "net_moment_μB_per_formula_unit": 0.0, "formation_energy_with_spin_orbit_eV_per_atom": -1.38, "band_gap_with_spin_orbit_eV": 0.41, "dimensions_of_bonding": 3, "is_polar": false, "nearest_neighbours_Å": {"Hf–S": 2.4, "Rb–S": 3.29}, "neighbours": {"Rb1": "4 S (2 at 3.30 and 2 at 3.47 Å) [RbS₄, with angles of 100, 127 and 135°]", "Rb2": "4 S at 3.29 to 3.42 Å [RbS₄, with angles of 70 to 145°]", "Hf": "4 S at 2.40 Å [HfS₄ tetrahedron]", "S1": "1 Hf at 2.40 Å and 5 Rb (2 at 3.29, 2 at 3.36 and 1 at 3.47 Å)", "S2": "1 Hf at 2.40 Å and 5 Rb (1 at 3.30, 2 at 3.39 and 2 at 3.42 Å)"}, "shortest_distances_of_other_pairs_Å": {"Rb–Rb": 3.75}, "lowest_mixture_of_other_formulas": [{"formula": "Rb4HfS4", "space_group": "P-43n", "share_of_atoms": 0.6, "formation_energy_eV_per_atom": -1.609, "structure_is_by_analogy": true}, {"formula": "Rb2S", "space_group": "Fm-3m", "share_of_atoms": 0.35, "formation_energy_eV_per_atom": -1.227, "structure_is_from": "the Materials Project"}, {"formula": "Hf2S", "space_group": "P6_3/mmc", "share_of_atoms": 0.05, "formation_energy_eV_per_atom": -1.199, "structure_is_from": "the Materials Project"}], "energy_above_that_mixture_meV_per_atom": 74}, "notes_on_the_results": {"notes": ["DFT reaches this structure both by itself and after a learned potential has taken the relaxation's first steps. No distortion of lower symmetry was looked for, except any that an order of spins or orbitals brings, so the crystal may be unstable against one.", "The hull is built from a list of measured and predicted phases of these elements, in the same method. Most of those were relaxed by a learned potential and then loosely by DFT, which in a few left the potential's cell as it was. Unlike the crystal, the competing phases and elements weren't searched for opposed orders of spins that no one atom holds, which could lower some of them.", "Each spin is spread over several atoms or lies between them. The spin density's absolute value adds up to 0.80 μB per formula unit, and the moments within atomic spheres, without their signs, to 0.09. The state that counts as parallel spins has a net moment of 0.87 μB per formula unit."], "on_the_method": {"known_error": "On compounds with a large volume per atom in our tests, it missed measured formation enthalpies by 0.06 eV per atom and volumes by 1.7% on average. Its competing phases and elements may have used any of our builds. Put on one zero, their energies agreed within 0.13 meV per atom in nine of ten, but about one magnetic run in fifty ended in another state."}}, "run_times": {"relaxation_and_ground_state": ["The learned potential PET-MAD, first guess at the structure, which DFT may not use (20 atoms): 15 s on 4 vCPUs (AMD EPYC).", "r²SCAN+rVV10 single point, 11 runs: from 6 s (20 atoms, 3×3×3 k-mesh, spin-polarised) to 49 s (20 atoms, 54 k-points, spin-polarised, light settings) on 16 vCPUs, summing to 4.4 min.", "r²SCAN+rVV10 relaxation, 5 runs (20 atoms): from 12 s (54 k-points, 5 steps) to 72 s (54 k-points, spin-polarised, 6 steps) on 16 vCPUs, summing to 3.6 min.", "r²SCAN+rVV10 single point, 25 runs (spin-polarised): from 32 s (20 atoms, 36 k-points, light settings) to 7.3 min (20 atoms, 120 k-points) on 4 vCPUs (Intel Xeon), summing to 56 min.", "r²SCAN+rVV10 single point, 5 runs (40 atoms, spin-polarised): from 55 s to 5.4 min (both of those: 4×4×4 k-mesh) on 16 vCPUs (Intel Xeon), summing to 13 min.", "r²SCAN+rVV10 relaxation (40 atoms, 64 k-points, spin-polarised, 4 steps): 12 min on 16 vCPUs (Intel Xeon).", "r²SCAN+rVV10 single point with band energies, 3 runs (40 atoms, spin-polarised): from 35 s (8 k-points, bands at 14 k-points) to 7.3 min (64 k-points, bands at 60 k-points) on 16 vCPUs (Intel Xeon), summing to 11 min.", "r²SCAN+rVV10+SOC single point with band energies (40 atoms, 8 k-points, bands at 14 k-points): 19 min on 16 vCPUs (Intel Xeon).", "Together these used 21 vCPU-hours."]}}